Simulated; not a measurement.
{"formula": "Mn3Al9Si", "space_group": "P6_3/mmc", "property": "vacancy", "of": {"defect": "Al vacancy", "site": ["Al", "12k", 0.2025, 0.405, 0.5619], "charge": 0}, "method": {"name": "r²SCAN supercell, relaxed in a fixed cell", "program": "dft", "known_error": "In 25 pure metals the vacancy's energy was 0.3 eV from the measured one on average and up to 1.1 eV off; no alloy or metallic compound was checked, and of magnetic compounds only two oxides, whose O vacancies were 0.3 and 0.9 eV too high."}, "notes": ["It is in a ferromagnetic supercell of 78 atoms that repeats every 10.7 Å.", "In the compound the chemical potential of Al is at most its element's, and wherever it is lower, the vacancy costs less by as much.", "An element's sites are numbered in the order in which the structure lists them.", "The remaining notes are on the crystal's structure and ground state.", "r²SCAN can give a metal moments that are too large, or that the real one lacks, and can choose the wrong order."], "structure": {"cell": {"a": 7.467, "c": 7.682}, "sites": [["Mn", "6h", 0.1166, 0.2332, 0.25], ["Al", "6h", 0.4573, 0.9146, 0.25], ["Al", "12k", 0.2025, 0.405, 0.5619], ["Si", "2a", 0, 0, 0]], "relaxed_in": "r²SCAN", "starting_structure": "a calculated one from the Materials Project"}, "values": {"formation_energy_with_its_atom_put_in_its_element_eV": 1.38, "the_same_with_no_atom_moved_eV": 1.49, "element_as": "fcc Al (space group Fm-3m)", "change_of_net_moment_muB": 0.4}, "ground_state": {"method": "r²SCAN", "program": "dft", "energy_above_hull_meV_per_atom": 0, "magnetic_order": "ferromagnetic"}, "notes_on_the_results": {"notes": ["Of the sites that DFT relaxed, the cheapest is Al2.", "Relaxing moves the nearest atoms: 3 Mn by 0.02 Å outwards on average; 1 Si by 0.02 Å inwards; 9 Al by 0.03 Å inwards on average.", "A learned potential (PET-OMat) gave DFT its first guesses, and found no other low minimum by pushing the atoms around this vacancy. Also relaxed: Al1 from a pushed guess, 0.12 eV higher (its largest move is Mn's 2.35 Å and its tightest new contact is Mn–Mn at 2.59 Å); Al1 from its first guess, 0.31 eV higher (its largest move is Al's 0.06 Å)."]}, "run_times": {"this_property": ["The learned potential PET-OMat, relaxations of a supercell with a vacancy (77 atoms, 2 defect positions): 44 s on 16 vCPUs (AMD EPYC).", "r²SCAN relaxation in a fixed cell, 4 runs (3×3×3 k-mesh, spin-polarised): from 9.7 min to 19 min (both of those: 77 atoms, 5 steps) on 16 vCPUs (AMD EPYC), summing to 60 min.", "r²SCAN single point, 3 runs (spin-polarised): from 5.2 min to 7.3 min (both of those: 77 atoms, 3×3×3 k-mesh) on 16 vCPUs, summing to 18 min.", "r²SCAN single point (26 atoms, 81 k-points, spin-polarised): 32 s on 4 vCPUs (AMD EPYC).", "r²SCAN single point, 2 runs (77 atoms, 175 k-points, spin-polarised): 19 to 32 min each on 32 vCPUs (AMD EPYC).", "Together these used 48 vCPU-hours.", "Its runs, timed or not, include those on the perfect crystal, but not any shared ones behind its element's energy."]}}